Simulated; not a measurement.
{"formula": "KB3O5", "space_group": "P2_1/c", "property": "a calculation that gave no result", "of": "relaxed structure and ground state", "method": {"name": "r²SCAN", "program": "ABINIT 10.8.3", "in_general": "The crystal is relaxed with density functional theory in ABINIT, a plane-wave PAW code, using r²SCAN, a meta-GGA functional, with spin. DFT starts from a learned potential's guess (PET-MAD or PET-OMat) where that lies near the starting structure, and from the starting structure too where the guess goes far. A few collinear magnetic orders are tried wherever a moment survives, and the relaxation keeps the starting symmetry unless such an order lowers it. All this is at 0 K, for perfectly ordered crystals, without zero-point energy, spin–orbit coupling, a Hubbard U or long-range dispersion forces. ABINIT's PAW files are the JTH set, which was made with PBE."}, "notes": ["Its times may leave out other runs that it had begun."], "structure": {"relaxed_in": null, "starting_structure": "one from the Crystallography Open Database (Filatov et al., 2004), in which we moved two misplaced O atoms to complete its borate groups", "before_relaxation": {"space_group": "P2_1/c", "cell": {"a": 9.319, "b": 6.648, "c": 21.094, "beta": 94.38}, "sites": [["K", "4e", 0.0681, 0.0364, 0.2601], ["K", "4e", 0.2305, 0.6987, 0.5378], ["K", "4e", 0.4034, 0.6857, 0.3836], ["B", "4e", 0.0176, 0.2026, 0.112], ["B", "4e", 0.106, 0.1423, 0.9003], ["B", "4e", 0.1471, 0.0038, 0.4208], ["B", "4e", 0.2006, 0.0729, 0.6672], ["B", "4e", 0.255, 0.2394, 0.5708], ["B", "4e", 0.3315, 0.2496, 0.9634], ["B", "4e", 0.3526, 0.7031, 0.2159], ["B", "4e", 0.4161, 0.0157, 0.279], ["B", "4e", 0.4854, 0.2147, 0.3722], ["O", "4e", 0.0178, 0.0047, 0.8698], ["O", "4e", 0.0616, 0.157, 0.3927], ["O", "4e", 0.0824, 0.194, 0.6693], ["O", "4e", 0.1127, 0.6931, 0.9129], ["O", "4e", 0.1206, 0.1919, 0.0627], ["O", "4e", 0.2214, 0.916, 0.7075], ["O", "4e", 0.2298, 0.0962, 0.9343], ["O", "4e", 0.2695, 0.0461, 0.4576], ["O", "4e", 0.2992, 0.1155, 0.6224], ["O", "4e", 0.3292, 0.8743, 0.2507], ["O", "4e", 0.36, 0.2093, 0.0316], ["O", "4e", 0.3835, 0.098, 0.3376], ["O", "4e", 0.3934, 0.7232, 0.6542], ["O", "4e", 0.4656, 0.2299, 0.9328], ["O", "4e", 0.4668, 0.5771, 0.2489]]}}, "notes_on_the_results": {"notes": ["Our own script stopped ABINIT's run of band energies, because its log had been silent for 30 minutes. But ABINIT logs only the first k-point of such a run, so it was probably still working. That is listed as an error, though the stop was ours."]}, "run_times": {"this_calculation": ["The learned potential PET-MAD, first guess at the structure, which DFT may not use (108 atoms): 45 s on 4 vCPUs (AMD EPYC).", "ABINIT, r²SCAN single point, 3 runs (108 atoms): from 26 min to 32 min (both of those: 6 k-points, spin-polarised, light settings) on 32 vCPUs, summing to 88 min.", "The learned potential PET-OMat, finite-difference Hessian to precondition DFT's relaxation, 2 runs (108 atoms): 83 s to 1.8 min each on 4 vCPUs (AMD EPYC).", "ABINIT, r²SCAN relaxation, 2 runs (108 atoms): 2.4 h (6 k-points, 4 steps) and 6.3 h (4 k-points, 7 steps) on 16 vCPUs (AMD EPYC).", "ABINIT, r²SCAN single point with band energies, unfinished, 2 runs (108 atoms): 55 min (8 k-points) and 58 min (18 k-points) on 32 vCPUs (AMD EPYC).", "Together these used 246 vCPU-hours."]}}